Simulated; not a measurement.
{"formula": "PtTe", "space_group": "R-3m", "property": "relaxed structure and ground state", "method": {"name": "vdW-DF3-opt2", "program": "VASP 6.6.1", "in_general": "The crystal is relaxed with density functional theory in VASP, a plane-wave PAW code, using vdW-DF3-opt2, a nonlocal van der Waals functional, with spin. DFT starts from a learned potential's guess (PET-MAD or PET-OMat) where that lies near the starting structure, and from the starting structure too where the guess goes far. A few collinear magnetic orders are tried wherever a moment survives, and the relaxation keeps the starting symmetry unless such an order lowers it. All this is at 0 K, for perfectly ordered crystals, without zero-point energy, spin–orbit coupling or a Hubbard U. VASP gives the energies, forces and stresses, and our own optimiser moves the atoms and the cell, with the stress corrected for the finite cutoff."}, "structure": {"cell": {"a": 3.988, "c": 20.134}, "sites": [["Pt", "6c", 0, 0, 0.1304], ["Te", "6c", 0, 0, 0.4017]], "relaxed_in": "vdW-DF3-opt2", "starting_structure": "a measured one from the Crystallography Open Database", "before_relaxation": {"space_group": "R-3m", "cell": {"a": 3.963, "c": 19.98}, "sites": [["Pt", "6c", 0, 0, 0.13], ["Te", "6c", 0, 0, 0.402]]}}, "values": {"volume_Å3_per_atom": 23.11, "density_g_per_cm3": 11.59, "formation_energy_eV_per_atom": -0.32, "band_gap_eV": 0.0, "magnetic_order": "none"}, "measured": ["Measured at an unlisted temperature: a = 3.963 Å and c = 19.980 Å (Zeitschrift für Kristallographie 193, 217, 1990; COD 8104022). The relaxed volume is 2.0% larger. In the measured cell, the relaxed fractional coordinates put every atom within 0.01 Å of its measured place."], "notes_on_the_results": {"notes": ["Relaxed PtTe: space group R-3m, 4 atoms in the primitive cell, 23.11 Å³ per atom, 11.59 g/cm³", "Neighbours: Pt has 3 Te at 2.62 Å and 3 Pt at 2.73 Å. Te has 3 Pt at 2.62 Å.", "The strongest bonds, judged by their lengths, form layers, and the shortest contact between those is Te–Te at 3.59 Å.", "Formation energy: −0.320 eV per atom, from fcc Pt (space group Fm-3m) and trigonal Te (space group P3_121).", "Magnetism: no moments. No lower state came from starting with parallel spins.", "Band gap (vdW-DF3-opt2): none, so it is a metal. The density of states at the Fermi level, averaged over about 0.1 eV, is 0.51 per eV per atom."]}, "run_times": {"this_calculation": ["VASP, vdW-DF3-opt2 single point, 3 runs (4 atoms, light settings): from 21 s (49 k-points, spin-polarised) to 31 s (256 k-points) on 16 vCPUs, summing to 82 s.", "The learned potential PET-OMat, finite-difference Hessian to precondition DFT's relaxation, 2 runs (4 atoms): 8 to 15 s each on 4 vCPUs (AMD EPYC).", "VASP, vdW-DF3-opt2 relaxation, 2 runs (4 atoms, 4 steps): 79 s (242 k-points) and 3.9 min (1,323 k-points) on 16 vCPUs.", "VASP, vdW-DF3-opt2 single point with band energies (4 atoms, 500 k-points, bands at 150 k-points): 53 s on 16 vCPUs (Intel Xeon).", "Together these used 2.0 vCPU-hours."]}}